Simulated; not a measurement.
{"formula": "Cr(BF4)2", "space_group": "C2/m", "property": "orbital make-up of the electronic states", "method": {"name": "r²SCAN+U+rVV10 (U = 1 eV on Cr), with Löwdin's projections of the states", "program": "our DFT code", "known_error": "In our tests on eleven compounds of Cr to Ni, VASP's U, which acts on other orbitals than our DFT code's, gave the d states 1 to 9 points more of the valence edge, in one made the lowest empty state another band's, and moved the d states' centre up by up to 0.4 eV and the anion's p down by up to 0.6 in the five where those were compared, while another choice of orbitals often changes a share by 10 to 60% of itself."}, "notes": ["Our DFT code projects the states on free atoms' orbitals, made orthogonal by Löwdin's method, and our own script averages over energy, so counts and shares are approximate.", "A shell's centre is the mean energy of the middle 80% of its filled states, over all its element's atoms, and its marks are the means around their 10% and 90% points. Its count includes its share of the bonds, so a formally empty shell has one too.", "What a shell has below the lowest energy that is counted, as in the 2s bands of N, O and F, is left out, so its count can be short.", "Energies are from the valence-band top, and states are counted down to −12 eV. A shell may have gaps between its marks, so its centre is a mean and needn't be a level. Weight in a distant band can pull a mark far out, and the centre too.", "The U lowers the filled states of the shell that it acts on and raises the empty ones, so these figures depend on its size.", "The shares of the highest filled and the lowest empty state are means over any states that are degenerate with them. Those within 0.3 eV can differ, since a flatter band nearby can outweigh that state.", "The rest of the states lies in shells that aren't named, such as most elements' outer s, or in no orbital, as between the atoms. Most metals' empty p shells aren't projected on, so their neighbours' counts and shares take in part of that weight.", "The remaining notes are on the crystal's structure and ground state.", "In our tests on five chlorides and bromides, the gap in r²SCAN with a U was up to 1.5 eV too narrow. We have tested no fluoride, whose gap may be several eV too narrow.", "r²SCAN+U+rVV10 can choose the wrong magnetic order, or give one to a crystal that really has none."], "caution": "The crystal's structure or ground state is in some doubt; see the notes after the results.", "structure": {"cell": {"a": 9.531, "b": 5.623, "c": 4.85, "beta": 106.05}, "sites": [["Cr", "2a", 0, 0, 0], ["B", "4i", 0.1995, 0, 0.6711], ["F", "4i", 0.1605, 0, 0.3599], ["F", "4i", 0.3466, 0, 0.77], ["F", "8j", 0.1321, 0.1974, 0.76]], "relaxed_in": "r²SCAN+U+rVV10 (U = 1 eV on Cr)", "starting_structure": "a calculated one from the Alexandria database"}, "values": {"filled_shells": {"Cr 3d": {"electrons_per_atom": 4.2, "centre_eV": -1.34, "lower_mark_eV": -5.8, "upper_mark_eV": 0.0}, "B 2p": {"electrons_per_atom": 0.8, "centre_eV": -8.12, "lower_mark_eV": -8.9, "upper_mark_eV": -6.7}, "F 2p": {"electrons_per_atom": 5.5, "centre_eV": -5.91, "lower_mark_eV": -8.9, "upper_mark_eV": -4.1}}, "shares_within_0.3_eV_of_the_valence_band_top_percent": {"Cr 3d": 83, "F 2p": 13, "the rest": 4}, "shares_within_0.3_eV_of_the_conduction_band_bottom_percent": {"Cr 3d": 83, "F 2p": 10, "the rest": 7}, "shares_of_the_highest_filled_state_percent": {"Cr 3d": 83, "F 2p": 13, "the rest": 3}, "shares_of_the_lowest_empty_state_percent": {"Cr 3d": 83, "F 2p": 10, "the rest": 7}}, "ground_state": {"method": "r²SCAN+U+rVV10", "program": "our DFT code", "energy_above_hull_meV_per_atom": 38, "magnetic_order": "antiferromagnetic", "kind_of_order_is_decided_in_this_method": false}, "notes_on_the_results": {"notes": ["The remaining notes are on the crystal's structure and ground state.", "The crystal lies 38 meV per atom above another structure of this formula, one from our own calculations in space group C2/m too but with its atoms arranged differently.", "The magnetic order is undecided, since the lowest states are too close to rank with confidence.", "The gap depends on the order: in r²SCAN+U+rVV10 and on the same k-points, another state, with a net moment of 4.0 μB per formula unit, has a gap that is 0.05 eV narrower.", "The electrons with a U may settle in several states, and this is the lowest that a search found in this cell."]}, "run_times": {"this_property": ["Our DFT code, r²SCAN+U+rVV10 single point with density of states (22 atoms, 5×5×5 k-mesh, 12×12×12 k-mesh for the density of states, spin-polarised): 80 s on 16 vCPUs (AMD EPYC)."]}}